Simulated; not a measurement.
{"what": "the C 1s XPS line at a defect", "defect": "C in place of Si (an antisite)", "place": "5.8 Å into the 4H-SiC from interface 1, the Si face, (0001), of 4H-SiC under SiO₂", "stack": "SiO₂ on the polar faces of 4H-SiC", "model": "The clean cell has 282 atoms and is 11.1 × 11.1 Å in the plane. It repeats 15 Å of 4H-SiC and 11 Å of amorphous SiO₂, with no vacuum. In the plane the 4H-SiC has r²SCAN's lattice constant (a = 3.078 Å). The film is one small, fully bonded network of about 2.2 g/cm³, which stands in for the glass. Interface 1 has 11 Si–O bonds to the film, with one C adatom on three Si. Interface 2 has eight C–Si and three C–O bonds to the film. The cell is one of 48 networks that were annealed by switching bonds under a model of springs, with eight H atoms on chosen sorts of site. The learned potential PET-MAD relaxed the lowest, and r²SCAN chose among eight for a low energy, a clean gap, a small field in the channel and a usual density. The cell was aged until 47 anneals and pushes with PET-MAD proposed nothing that r²SCAN put 0.01 eV lower. r²SCAN then relaxed its atoms and its period. A real interface has many local structures, and this is only one.", "method": "XPS binding energies by ΔSCF in VASP 6.6.1, with plane waves to 420 eV and PAW potentials, in the screened hybrid HSE06, the meta-GGA r²SCAN and the GGA PBEsol, each self-consistent. A binding energy is the total energy with one core electron taken from one atom, less the ground state's, with the atoms held. The valence electrons relax about the hole. The hole is spherical and has no spin, and the other core electrons are frozen, so there are no multiplets, spin–orbit splittings, satellites or widths. The structures were relaxed beforehand in our DFT code's HSE06. The runs have the one k-point (¼, ¼, ¼). The electron leaves the cell, and the hole's periodic images are removed by this study's own solution of Komsa and Pasquarello's model, with the layers' calculated optical permittivities. That leaves a lone hole at its nearest interface, with the thick layer on each side going on for ever, and with any layer of under 8.5 Å between them as it is. No layer has free carriers. The defect has the lowest form that a search found near its site, from starts that were built by rule or proposed by learned potentials. It's named as it was built, and its bonds show what it became. Only a few of the added and near atoms have a hole. Most near ones were picked for a bond to an added atom or for the largest change of their potential in our DFT code, so they aren't typical. Each charge has the spin that a search for lower electronic states found in our DFT code, and keeps it with the hole. Of the charges that stayed at the defect, those given are up to three that HSE06 has lowest as the Fermi level crosses the gap of 4H-SiC, with the one at its top, and the neutral one of a bare O vacancy. None under −4 was tried, and those over +4 only for some impurities and added protons. The defect's own images are removed by that model too, with static permittivities, and its cell is lined up with the clean stack at the far atoms. The PAW files are C, H, O and Si_GW. VASP's warning from BRMIX comes once, as a charged cell's run starts from neutral atoms' densities, and is harmless there. Where mixing didn't settle, a run went on by direct minimisation, and any error from FEXCP is that first try's.", "known_errors": "Against measurements, this study's HSE06 values (r²SCAN's at metals) were off on average by 0.32 eV (28.4%) in 55 shifts of atoms at interfaces or defects (with the right sign in 50 of the 51 of 0.3 eV or more), 0.33 eV (12.1%) in 16 shifts between layers (with the right sign in 16 of the 16 of 0.3 eV or more) and 0.42 eV (42% of a typical shift of 1 eV) in 38 lines counted from another element's or from a metal's Fermi level. Our marks are 25% with nine right signs in ten for each of the first two groups, and 0.5 eV for the third. By those, the first misses. Without GeO₂'s values, whose miss led us to change Ge's PAW file, the first group was 0.29 eV (26.6%) off, and the first misses. 49 more measured values have no calculated one. A measured peak's assignment to a bonding is itself often inferred, and some were measured on another shell, as Ga's and Ge's 3d. As a test of the frozen core, HSE06's shifts between gas molecules were set against all-electron ΔSCF in PySCF: C 1s was, on average over 6 shifts, 0.09 eV (2%) off, mostly too large. In r²SCAN, a cell of twice the area moved six shifts in three clean stacks by up to 0.04 eV (4% of a shift of 1 eV), and a 4 × 4 mesh of k-points by up to 0.01. A shift between two layers includes this model's interface dipole. Its error can only be judged from the band offsets, which have the functional's own error too. In our DFT code's HSE06 its barrier for holes from 4H-SiC into amorphous SiO₂, at its (0001) face, is 0.64 eV (23%) under the median of 4 laboratories' measurements, which span 1.1 eV. Over this study's defects the size checks average 0.02, 0.03 and 0.07 eV at charges 0, ±1 and ±2 (about 9, 3 and 6% of the initial-state changes), though far-reaching forms have none. At ±3 and ±4, where few have one, the correction for the defect's images averages 0.4 eV (25%). No higher charge has one, so those are the least sure. ", "conventions": "A shift is positive where the binding energy is higher, and counts from a layer's mean line in the clean stack: C 1s from that of the 4H-SiC. A mean line is that of the layer's regular inner atoms, with their mean initial state and the mean screening of up to three of them. A shift's initial-state part is that of the core's Kohn–Sham level in the ground state, and its final-state part is the rest, which comes from how the hole is screened. Each binding energy is calculated as a difference from the same line in a gas, and put on an absolute scale by the measured C 1s at 290.91 eV in CH₄ (as given in Huang, J. Chem. Theory Comput., 20, 7990, 2024). A shift uses no measured value. The valence edge of 4H-SiC is its bulk's, at the layer's middle in the clean stack, in each functional's own bands, and a crystal's includes spin–orbit coupling. Its distance from this cell's last filled level is our DFT code's, with r²SCAN's for PBEsol. A measurement from the Fermi level is higher by that level's height over the edge. An IAO charge is an atom's charge in our DFT code's intrinsic atomic orbitals, in HSE06, without the hole. Atoms keep their numbers in the clean stack. A depth counts from the plane that divides two layers, which an interface's own atoms can lie on either side of. Interface 1 is the Si face, (0001), of 4H-SiC under SiO₂. Interface 2 is the C face, (000-1), of 4H-SiC under SiO₂. Added atoms follow the last. A change is an atom's binding energy with the defect, less its own in the clean stack. Places in Å count from the defect's centre, with z across the layers. A size check is what a cell of twice the area, relaxed again, would add to a line's initial-state part, going by the potential at that atom in our DFT code's HSE06. The values don't include it.", "mean_lines_of_the_clean_stack": [{"line": "C 1s", "layer": "4H-SiC", "inner_atoms": 60, "of_which_a_hole_counts_in_the_mean": 1, "shift_eV": "the zero", "C 1s binding energy from the valence edge of 4H-SiC, eV": {"HSE06": 281.51, "r²SCAN": 281.81, "PBEsol": 282.26}, "standard_deviation_of_their_initial_state_shifts_in_PBEsol_eV": 0.1, "slope_of_the_layer's_initial_state_shifts_along_z_in_PBEsol_eV_per_nm": -0.16, "part of the line that is screening by the other layers, in the continuum model, eV": 0.04}], "the_same_atoms_in_the_clean_stack": [{"atom": "C100", "place": "6.4 Å into the 4H-SiC from interface 1", "bonds_angstrom": {"Si85": 1.876, "Si119": 1.899, "Si114": 1.902, "Si118": 1.908}, "iao_charge": -1.06, "C 1s shift, eV": {"HSE06": 0.0, "r²SCAN": 0.0, "PBEsol": 0.0}, "parts_of_PBEsol's_shift_eV": {"initial_state": 0.04, "final_state": -0.04}}, {"atom": "C93", "place": "6.4 Å into the 4H-SiC from interface 1", "bonds_angstrom": {"Si78": 1.874, "Si119": 1.876, "Si109": 1.884, "Si108": 1.889}, "iao_charge": -1.06, "C 1s shift, eV": {"HSE06": -0.05, "r²SCAN": -0.04, "PBEsol": -0.04}, "parts_of_PBEsol's_shift_eV": {"initial_state": -0.04, "final_state": 0.0}}], "with_the_defect": [{"charge": "0", "net_spin_moment_mu_B": 0, "Fermi levels at which our DFT code's HSE06 has it lowest of the charges that stayed at the defect, in eV over the valence edge of 4H-SiC where that layer comes nearest, in a gap of 3.13 eV": [0.0, 3.13], "place": "5.8 Å into the 4H-SiC from interface 1", "new_bonds_angstrom": {"C93–C283": 1.66, "C100–C283": 1.69, "C103–C283": 1.65, "C134–C283": 1.61}, "atoms_with_a_hole": [{"atom": "C283", "which": "added", "place": "5.8 Å into the 4H-SiC from interface 1", "bonds_angstrom": {"C134": 1.615, "C103": 1.653, "C93": 1.656, "C100": 1.689}, "iao_charge": 0.09, "C 1s shift, eV": {"HSE06": 3.32, "r²SCAN": 3.27, "PBEsol": 3.11}, "parts_of_PBEsol's_shift_eV": {"initial_state": 3.17, "final_state": -0.06}, "size_check_eV": -0.01}, {"atom": "C100", "which": "bonded to the added C", "place": "6.4 Å into the 4H-SiC from interface 1", "bonds_angstrom": {"C283": 1.689, "Si85": 1.906, "Si114": 1.959, "Si118": 1.963}, "iao_charge": -0.78, "C 1s shift, eV": {"HSE06": 0.66, "r²SCAN": 0.62, "PBEsol": 0.61}, "parts_of_PBEsol's_shift_eV": {"initial_state": 0.79, "final_state": -0.18}, "change_eV": {"HSE06": 0.65, "r²SCAN": 0.62, "PBEsol": 0.61}, "parts_of_PBEsol's_change_eV": {"initial_state": 0.74, "final_state": -0.13}, "size_check_eV": -0.01}, {"atom": "C93", "which": "bonded to the added C", "place": "6.4 Å into the 4H-SiC from interface 1", "bonds_angstrom": {"C283": 1.656, "Si78": 1.908, "Si109": 1.932, "Si108": 1.94}, "iao_charge": -0.76, "C 1s shift, eV": {"HSE06": 0.63, "r²SCAN": 0.61, "PBEsol": 0.59}, "parts_of_PBEsol's_shift_eV": {"initial_state": 0.7, "final_state": -0.11}, "change_eV": {"HSE06": 0.68, "r²SCAN": 0.65, "PBEsol": 0.63}, "parts_of_PBEsol's_change_eV": {"initial_state": 0.74, "final_state": -0.11}, "size_check_eV": -0.01}], "near_atoms_angstrom": {"C283": [0.0, 0.0, 0.0], "C134": [0.0, -0.02, 1.61], "C103": [-1.15, 1.07, -0.52], "C93": [1.52, 0.41, -0.52], "C100": [-0.38, -1.56, -0.52], "Si145": [-0.43, -1.75, 2.2], "Si78": [1.68, 0.45, -2.42], "Si88": [-1.27, 1.18, -2.42], "Si85": [-0.43, -1.72, -2.42], "Si120": [-0.83, 2.88, 0.08], "Si109": [2.09, 2.16, 0.07], "Si148": [-1.27, 1.16, 2.49], "Si138": [1.66, 0.43, 2.49], "Si115": [-2.95, 0.68, 0.06], "Si108": [2.93, -0.77, 0.09], "Si118": [0.88, -2.96, 0.02], "Si114": [-2.15, -2.22, 0.01]}, "PBEsol's initial-state changes of the near atoms' lines, with no hole, eV": {"C134 1s": 0.71, "C103 1s": 0.74, "C93 1s": 0.74, "C100 1s": 0.74, "Si145 2p": -0.04, "Si78 2p": -0.01, "Si88 2p": -0.01, "Si85 2p": -0.01, "Si120 2p": 0.02, "Si109 2p": 0.05, "Si148 2p": 0.04, "Si138 2p": 0.03, "Si115 2p": 0.03, "Si108 2p": 0.03, "Si118 2p": 0.05, "Si114 2p": 0.09}}], "agreement_of_the_functionals_on_the_changes": {"margin": 0.1, "all methods": {"on_each_atom's_sign": {"agree": 2, "disagree": 0}, "on_each_pair's_order": {"agree": 0, "disagree": 0, "too_close_to_tell": 1}}, "r²SCAN against HSE06": {"on_each_atom's_sign": {"agree": 2, "disagree": 0}, "on_each_pair's_order": {"agree": 0, "disagree": 0, "too_close_to_tell": 1}, "mean_difference": -0.03, "mean_absolute_difference_as_percent_of_the_mean_size": 4.5, "mean_absolute_difference_in_changes_between_atoms_as_percent_of_their_mean_size": null}, "PBEsol against HSE06": {"on_each_atom's_sign": {"agree": 2, "disagree": 0}, "on_each_pair's_order": {"agree": 0, "disagree": 0, "too_close_to_tell": 1}, "mean_difference": -0.045, "mean_absolute_difference_as_percent_of_the_mean_size": 6.8, "mean_absolute_difference_in_changes_between_atoms_as_percent_of_their_mean_size": null}}, "median minutes for one hole on 32 CPUs, with each functional starting from the last one's orbitals": {"PBEsol": 3.1, "r²SCAN": 3.9, "HSE06": 18.4}, "run_times": ["single points of the ground state in VASP, in PBEsol, then r²SCAN, then HSE06, 2 runs (282 atoms): 1,246 to 1,829 s each on 32 vCPUs (Intel Xeon).", "single points with a core hole in VASP, in PBEsol, then r²SCAN, then HSE06, 6 runs (282 atoms): 1,084 to 1,821 s each on 32 vCPUs (AMD EPYC, Intel Xeon)."]}